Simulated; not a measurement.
{"formula": "La4Ir2Au", "space_group": "Pnma", "property": "Mössbauer parameters", "of": {"nucleus": "193Ir"}, "method": {"name": "r²SCAN", "program": "dft", "known_error": "These runs use's own PAW data, which differ from the ground state's."}, "notes": ["Spin–orbit coupling is left out, which can move the gradients at and beside Ir and Au. In our tests it moved some heavy elements' by next to nothing, and Bi's in Bi₂Se₃ by over half.", "Where the asymmetry is near 1, the signs and Vzz's axis say little."], "structure": {"cell": {"a": 12.629, "b": 4.281, "c": 15.09}, "sites": [["La", "4c", 0.0148, 0.25, 0.2124], ["La", "4c", 0.1317, 0.25, 0.9765], ["La", "4c", 0.2131, 0.25, 0.6716], ["La", "4c", 0.4198, 0.25, 0.9225], ["Ir", "4c", 0.4219, 0.25, 0.6002], ["Ir", "4c", 0.4269, 0.25, 0.1112], ["Au", "4c", 0.2555, 0.25, 0.3364]], "relaxed_in": "r²SCAN", "starting_structure": "a guess, made by putting other elements into another crystal's structure, and relaxing or resizing it with learned potentials"}, "values": {"sites": {"Ir1": {"isomer_shift_mm_per_s": 3.77, "quadrupole_splitting_mm_per_s": -1.4, "Vzz_1e21_V_per_m2": -8.89, "asymmetry": 0.37, "Vzz_axis": "at 50° to its shortest bond (to La)"}, "Ir2": {"isomer_shift_mm_per_s": 3.5, "quadrupole_splitting_mm_per_s": 1.88, "Vzz_1e21_V_per_m2": 10.6, "asymmetry": 0.99}}, "mean_isomer_shift_mm_per_s": 3.63}, "ground_state": {"method": "r²SCAN", "program": "dft", "energy_above_hull_meV_per_atom": 0, "magnetic_order": "none"}, "notes_on_the_results": {"notes": ["The parameters are for atoms at rest. Velocities are for the γ ray of 73 keV. The splitting has the sign of eQVzz, for the ground level's tabulated quadrupole moment Q of +751 mb (Stone, IAEA, INDC(NDS)-0833, 2021). A site's number counts its element's sites in the structure's order.", "At Ir2 the asymmetry is so near 1 that the quadrupole splitting and Vzz have no sign.", "By Löwdin's projections in the DFT code, Ir1's d orbitals hold 8.13 electrons, and dxy + dx²−y² − (dxz + dyz)/2 − dz² is −0.02, with z along the axis of Vzz; Ir2's d orbitals hold 8.14 electrons, and dxy + dx²−y² − (dxz + dyz)/2 − dz² is +0.03, with z along the axis of Vzz. These counts move charge from anions to cations, so they compare only between sites with like neighbours, and to about 0.03 electron. A positive imbalance makes Vzz more positive, but uneven p orbitals, which aren't counted, often outweigh it.", "The isomer shift is against Ir metal, from the density at the nucleus by a straight line that is fitted to the measured shifts of 7 sites. So few sites make the known error itself unsure, and five of them are complex ions, which we calculated in salts of our own choice."]}, "run_times": {"this_property": ["r²SCAN single point with electric field gradients (28 atoms, 144 k-points): 4.8 min on 4 vCPUs (Intel Xeon).", "r²SCAN single point with electric field gradients on a coarser k-mesh as a check (28 atoms, 84 k-points): 3.4 min on 4 vCPUs (Intel Xeon).", "r²SCAN single point (28 atoms, 108 k-points): 93 s on 16 vCPUs (Intel Xeon).", "Together these used 57 vCPU-minutes."]}}